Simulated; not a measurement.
{"series": "Permittivity and gap: perovskite ASnO₃, as a (001) film at +2% biaxial strain", "what_changes": "A", "about": "These values are gathered from the members' own records, and the series may have further members that aren't given here. A pair of members is compared in the methods that have both. The methods disagree on it if two put it in opposite orders, each by more than any stated margin, and it's otherwise too close to tell if one is within that margin. Signs are counted likewise. A percentage is null where the mean size is within the margin. Agreement between methods doesn't show that they're right.", "quantities": [{"quantity": "1000 over the static permittivity normal to the film", "methods_and_checks": ["DFT in VASP at 0 K, in small ordered cells, from structures that the learned potential PET-MAD proposed. Each functional has its own relaxations. A ferroelectric cell's permittivity is that of one frozen domain. So a dopant or strain that makes it more polar can lower it here, and yet raise it at room temperature, by bringing the Curie point nearer. No such permittivity has a check against measurements. Of the checks against measurements that bear on such cells, r²SCAN+rVV10 passed 2 and missed 1, as the members' records say."], "members": [{"member": "Ba", "note": "Its own record lists a doubt.", "r²SCAN+rVV10": 57.7, "PBEsol": 50.8, "LDA": 53.8}, {"member": "Sr", "r²SCAN+rVV10": 64.4, "PBEsol": 58.3, "LDA": 62.5}], "agreement": {"margin": 0.6, "all methods": {"on_each_member's_sign": {"agree": 2, "disagree": 0}, "on_each_pair's_order": {"agree": 1, "disagree": 0}}, "PBEsol against r²SCAN+rVV10": {"on_each_member's_sign": {"agree": 2, "disagree": 0}, "on_each_pair's_order": {"agree": 1, "disagree": 0}, "mean_difference": -6.5, "mean_absolute_difference_as_percent_of_the_mean_size": 10.6, "mean_absolute_difference_in_changes_between_members_as_percent_of_their_mean_size": 11.9}, "LDA against r²SCAN+rVV10": {"on_each_member's_sign": {"agree": 2, "disagree": 0}, "on_each_pair's_order": {"agree": 1, "disagree": 0}, "mean_difference": -2.9, "mean_absolute_difference_as_percent_of_the_mean_size": 4.8, "mean_absolute_difference_in_changes_between_members_as_percent_of_their_mean_size": 29.9}}}, {"quantity": "1000 over the mean static permittivity", "methods_and_checks": ["DFT in VASP at 0 K, in small ordered cells, from structures that the learned potential PET-MAD proposed. Each functional has its own relaxations. A ferroelectric cell's permittivity is that of one frozen domain. So a dopant or strain that makes it more polar can lower it here, and yet raise it at room temperature, by bringing the Curie point nearer. No such permittivity has a check against measurements. Of the checks against measurements that bear on such cells, r²SCAN+rVV10 passed 2 and missed 1, as the members' records say."], "members": [{"member": "Ba", "note": "Its own record lists a doubt.", "r²SCAN+rVV10": 47.4, "PBEsol": 42.6, "LDA": 45.4}, {"member": "Sr", "r²SCAN+rVV10": 57.3, "PBEsol": 54.1, "LDA": 58.3}], "agreement": {"margin": 0.6, "all methods": {"on_each_member's_sign": {"agree": 2, "disagree": 0}, "on_each_pair's_order": {"agree": 1, "disagree": 0}}, "PBEsol against r²SCAN+rVV10": {"on_each_member's_sign": {"agree": 2, "disagree": 0}, "on_each_pair's_order": {"agree": 1, "disagree": 0}, "mean_difference": -4.0, "mean_absolute_difference_as_percent_of_the_mean_size": 7.6, "mean_absolute_difference_in_changes_between_members_as_percent_of_their_mean_size": 16.2}, "LDA against r²SCAN+rVV10": {"on_each_member's_sign": {"agree": 2, "disagree": 0}, "on_each_pair's_order": {"agree": 1, "disagree": 0}, "mean_difference": -0.5, "mean_absolute_difference_as_percent_of_the_mean_size": 2.9, "mean_absolute_difference_in_changes_between_members_as_percent_of_their_mean_size": 30.3}}}, {"quantity": "the permittivity between fields of ±1 MV/cm normal to the film", "methods_and_checks": ["DFT in VASP at 0 K, in small ordered cells, from structures that the learned potential PET-MAD proposed. Each functional has its own relaxations. For such cells it has no check against measurements."], "members": [{"member": "Ba", "note": "Its own record lists a doubt.", "r²SCAN+rVV10": 17.4, "PBEsol": 19.7, "LDA": 18.6}, {"member": "Sr", "r²SCAN+rVV10": 15.7, "PBEsol": 17.0, "LDA": 15.9}], "agreement": {"margin": 0.5, "all methods": {"on_each_member's_sign": {"agree": 2, "disagree": 0}, "on_each_pair's_order": {"agree": 1, "disagree": 0}}, "PBEsol against r²SCAN+rVV10": {"on_each_member's_sign": {"agree": 2, "disagree": 0}, "on_each_pair's_order": {"agree": 1, "disagree": 0}, "mean_difference": 1.8, "mean_absolute_difference_as_percent_of_the_mean_size": 10.9, "mean_absolute_difference_in_changes_between_members_as_percent_of_their_mean_size": 58.8}, "LDA against r²SCAN+rVV10": {"on_each_member's_sign": {"agree": 2, "disagree": 0}, "on_each_pair's_order": {"agree": 1, "disagree": 0}, "mean_difference": 0.7, "mean_absolute_difference_as_percent_of_the_mean_size": 4.2, "mean_absolute_difference_in_changes_between_members_as_percent_of_their_mean_size": 58.8}}}, {"quantity": "the gap, in eV", "methods_and_checks": ["DFT in VASP at 0 K, in small ordered cells, from structures that the learned potential PET-MAD proposed. Each functional has its own relaxations, but for the hybrids and any G₀W₀, which are on the r²SCAN+rVV10 structures. Of the checks against measurements that bear on such cells, HSE06 passed 1 and missed none, as the members' records say."], "members": [{"member": "Ba", "note": "Its own record lists a doubt.", "r²SCAN+rVV10": 1.25, "PBEsol": 0.81, "LDA": 1.03, "HSE06": 2.25, "dielectric-dependent hybrid": 2.43}, {"member": "Sr", "r²SCAN+rVV10": 2.41, "PBEsol": 1.8, "LDA": 2.04, "HSE06": 3.35, "dielectric-dependent hybrid": 3.8}], "agreement": {"margin": 0.02, "all methods": {"on_each_member's_sign": {"agree": 2, "disagree": 0}, "on_each_pair's_order": {"agree": 1, "disagree": 0}}, "PBEsol against r²SCAN+rVV10": {"on_each_member's_sign": {"agree": 2, "disagree": 0}, "on_each_pair's_order": {"agree": 1, "disagree": 0}, "mean_difference": -0.525, "mean_absolute_difference_as_percent_of_the_mean_size": 28.7, "mean_absolute_difference_in_changes_between_members_as_percent_of_their_mean_size": 14.7}, "LDA against r²SCAN+rVV10": {"on_each_member's_sign": {"agree": 2, "disagree": 0}, "on_each_pair's_order": {"agree": 1, "disagree": 0}, "mean_difference": -0.295, "mean_absolute_difference_as_percent_of_the_mean_size": 16.1, "mean_absolute_difference_in_changes_between_members_as_percent_of_their_mean_size": 12.9}, "HSE06 against r²SCAN+rVV10": {"on_each_member's_sign": {"agree": 2, "disagree": 0}, "on_each_pair's_order": {"agree": 1, "disagree": 0}, "mean_difference": 0.97, "mean_absolute_difference_as_percent_of_the_mean_size": 53.0, "mean_absolute_difference_in_changes_between_members_as_percent_of_their_mean_size": 5.2}, "dielectric-dependent hybrid against r²SCAN+rVV10": {"on_each_member's_sign": {"agree": 2, "disagree": 0}, "on_each_pair's_order": {"agree": 1, "disagree": 0}, "mean_difference": 1.28, "mean_absolute_difference_as_percent_of_the_mean_size": 70.2, "mean_absolute_difference_in_changes_between_members_as_percent_of_their_mean_size": 18.1}}}]}